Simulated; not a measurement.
{"material": "amorphous SiO₂/largely crystalline HfO₂ with an oxide layer of 50% Ca and 50% Nb, at 3.6×10¹⁴ cations/cm²", "family": "thinner and thicker dipole layers between amorphous silica and largely crystalline hafnia", "design": {"dopant": "Ca", "codopant": "Nb", "share": 50, "cations": 4}, "added_cations_1e14_per_cm2": {"Ca": 1.81, "Nb": 1.81}, "method": "Learned potentials made this structure. NEP89 quenched the two films, and PET-MAD relaxed them, and then, with every mass set to 25 u, melted the middle of the stack at 5000 K, held it at 3200 K for 4.5 ps, cooled it to 1400 K in 9 ps and then to 100 K, and relaxed it. r²SCAN at 500 eV (PAW, Γ point, dipole correction) then relaxed it for up to 12 steps, towards 0.12 eV/Å. Atoms tagged 0 stayed where the potentials put them, and those tagged 2 moved as one body. The undoped stacks' and crystalline oxides' values were calculated beforehand in the DFT code, with the same PAW files. A threshold shift is the vacuum step of a blank, which is the same stack with a layer of HfO₂, less this stack's. The blank's layer has as many cations as this one. What HSE06 adds to the blank is taken from a blank with eight. No cell was tested for whether bonds still join the silica to the hafnia.", "check_against_measurements": "At this dose the method failed its check. With La, Al and Y, mean shifts from the blank were 0.165 V off, where predicting no shift gives 0.166, though the three came out in the measured order. From the stack with no layer, which wasn't the check's zero, they were 0.05 V off. The measured values were interpolated or scaled from other doses, and the other elements and quantities are unchecked at this one. No measured shift was compared for Ca. No measured shift was compared for Nb.", "limits": "There is no silicon channel, gate metal or fixed charge, and the layer was put at the interface by hand. The potentials have no explicit long-range electrostatics. PET-MAD's energies favour large dipoles more than r²SCAN's do, so it probably exaggerates differences between layers. The slab's free faces can set its gap. The melt's height is fixed by an assumed volume for each oxide, which the added thickness mostly repeats.", "note": "This is one small glass. Its step scatters from glass to glass by 0.6 to 1.2 V, depending on the layer, so only the mean of many is a prediction. A state's shares are as the DFT code divides it among the atoms, and another division would give other shares.", "zero_of_the_shifts": "The blank only adds HfO₂ to HfO₂, which should shift nothing, yet its vacuum step lies 0.21 ± 0.05 V from that of the stack with no layer, for an unknown cause. So the zero of these shifts is unsure by about that much, and those from the blank were mostly more negative than the measured ones.", "threshold_shift_of_all_cells_V": {"mean": -0.224, "standard_error": 0.067, "cells": 128, "mean_from_the_stack_with_no_layer": -0.011}, "r2SCAN": {"vacuum_step_hafnia_less_silica_eV": -2.875, "slab_gap_eV": 2.235, "highest_filled_state_shares": {"O": 0.95, "Si": 0.04, "Hf": 0.0, "Nb": 0.0, "Ca": 0.01}, "lowest_empty_state_shares": {"O": 0.32, "Si": 0.02, "Hf": 0.03, "Nb": 0.63, "Ca": 0.0}, "threshold_shift_V": 0.884, "largest_force_left_eV_per_angstrom": 0.092, "dopants": {"Ca": {"effective_coordination_number": 3.63, "oxygen_bond_angstrom": 2.254, "share_of_its_oxygens_on_Si": 0.75, "share_of_its_oxygens_on_Hf": 0.62}, "Nb": {"effective_coordination_number": 4.38, "oxygen_bond_angstrom": 1.911, "share_of_its_oxygens_on_Si": 0.5, "share_of_its_oxygens_on_Hf": 0.6}}, "Si_O_Si_bridges": 40, "oxygens_on_one_Si": 16, "O_O_bonds": 0}, "structure_from_the_learned_potentials": {"cell_angstrom": [10.5, 10.5, 27.0], "elements": "O O O Si O Si O Si O O O Si Si O Si O Si O O Si O O O Si Si O O O Si Si O Si O Si O Si O Si O Si O O Si O Si O O O O Si O O O O O O O O O O Si O Si O Si O O O O O Si O Hf Hf O Hf O O O O O O Hf O Hf Hf O Hf O Hf O O O O O Hf Hf Hf O O Hf O Hf O O O O Hf Hf O O O Hf O O O Hf O O Hf O O O Hf O O O O O O Hf O Hf O O O Hf O O Hf O O Hf O O O Nb O Nb Ca Ca O O O O", "tags": "11101001101000111110100100000011100101010110010010110101001111001000111022211212212212111122111211121212112121212212112221222121211121221212122111111111111", "positions_angstrom": [[2.481, 5.991, 9.739], [2.785, 0.539, 11.64], [4.566, 0.296, 9.63], [3.048, 6.274, 8.256], [5.563, 5.766, 9.672], [3.704, 4.766, 5.791], [3.866, 1.414, 7.302], [3.476, 10.016, 10.566], [8.482, 8.288, 11.213], [5.513, 8.206, 5.176], [7.861, 2.197, 12.274], [8.765, 9.824, 6.109], [5.03, 0.634, 8.118], [2.208, 0.648, 5.353], [1.052, 7.355, 12.914], [2.276, 9.601, 9.591], [5.627, 7.092, 8.825], [9.337, 0.152, 11.837], [8.384, 1.401, 9.667], [8.962, 6.721, 6.3], [7.324, 5.482, 16.181], [8.94, 5.704, 7.58], [10.147, 10.12, 5.265], [2.159, 5.203, 11.082], [7.987, 1.631, 8.096], [7.657, 6.452, 5.33], [0.04, 3.918, 8.737], [5.44, 9.821, 7.227], [5.764, 9.775, 5.62], [8.961, 4.293, 8.377], [2.547, 7.682, 13.348], [6.848, 8.364, 11.135], [1.036, 1.449, 9.122], [3.611, 1.467, 5.701], [2.461, 5.691, 5.188], [8.136, 5.24, 14.688], [8.666, 0.412, 7.299], [5.766, 10.056, 13.418], [1.766, 6.825, 7.435], [1.025, 10.318, 8.898], [6.324, 6.992, 7.374], [8.202, 4.352, 9.757], [3.038, 1.118, 13.128], [6.371, 1.542, 8.169], [6.106, 6.777, 5.768], [0.36, 8.568, 12.066], [8.414, 3.063, 7.447], [5.112, 5.533, 5.365], [1.858, 3.677, 10.636], [1.471, 6.856, 5.826], [6.394, 8.342, 9.597], [10.236, 9.613, 9.611], [4.819, 0.511, 5.025], [3.431, 2.708, 12.946], [8.879, 8.308, 6.705], [3.499, 5.302, 12.091], [3.632, 4.993, 7.412], [3.628, 3.132, 5.379], [1.02, 5.995, 11.975], [10.194, 2.544, 11.1], [9.768, 9.263, 11.105], [6.472, 9.736, 11.984], [1.202, 9.896, 5.771], [1.726, 8.403, 5.292], [8.904, 1.592, 11.172], [1.096, 9.805, 7.376], [4.09, 7.516, 8.455], [7.354, 10.024, 5.292], [5.022, 5.911, 16.992], [4.065, 8.731, 11.324], [0.662, 2.894, 9.84], [10.402, 6.494, 5.558], [4.327, 9.318, 21.541], [9.584, 9.313, 21.554], [5.474, 0.564, 21.975], [3.256, 9.585, 17.779], [1.82, 4.237, 18.233], [0.548, 2.312, 20.157], [2.068, 5.956, 16.25], [5.8, 5.816, 20.156], [5.47, 4.067, 21.971], [1.796, 4.274, 14.493], [4.323, 5.814, 21.541], [8.33, 2.313, 19.97], [4.349, 7.224, 12.628], [1.665, 0.564, 20.439], [4.498, 8.37, 16.848], [0.911, 7.706, 16.275], [9.53, 1.457, 14.664], [8.475, 5.672, 17.92], [0.551, 9.314, 20.158], [8.325, 5.816, 19.97], [1.794, 0.588, 18.36], [9.604, 4.653, 14.999], [4.156, 0.822, 17.379], [1.66, 7.563, 20.435], [5.772, 4.03, 16.712], [2.921, 2.269, 17.848], [10.159, 6.339, 17.136], [3.034, 0.569, 21.914], [0.666, 0.647, 15.869], [0.227, 7.559, 21.969], [3.214, 5.772, 17.88], [5.47, 7.565, 21.972], [1.903, 9.513, 16.239], [7.205, 0.513, 18.315], [8.288, 0.565, 21.932], [5.771, 7.405, 15.714], [4.325, 2.314, 21.543], [6.267, 7.076, 11.915], [3.073, 5.811, 19.952], [0.249, 7.38, 14.35], [1.661, 4.062, 20.436], [3.079, 9.325, 19.954], [1.384, 2.433, 16.429], [5.805, 9.317, 20.162], [8.357, 2.208, 17.855], [9.597, 0.805, 17.296], [3.03, 4.066, 21.91], [9.582, 2.31, 21.553], [0.545, 5.812, 20.153], [7.861, 6.684, 14.098], [8.285, 7.565, 21.927], [6.915, 4.065, 20.452], [0.227, 4.061, 21.971], [7.101, 4.033, 18.354], [3.078, 2.312, 19.953], [4.307, 3.792, 18.027], [3.031, 7.566, 21.904], [9.851, 9.048, 16.313], [8.249, 9.386, 17.629], [4.488, 0.493, 13.563], [9.579, 5.811, 21.552], [4.421, 3.425, 15.359], [8.284, 4.064, 21.926], [8.334, 9.322, 19.971], [0.618, 4.418, 16.312], [0.231, 0.562, 21.974], [2.087, 7.609, 18.235], [6.92, 0.566, 20.456], [5.346, 8.584, 14.029], [5.804, 2.315, 20.163], [6.915, 7.566, 20.453], [7.592, 7.52, 18.307], [7.216, 8.787, 16.049], [9.582, 3.853, 17.633], [3.493, 4.288, 13.972], [6.985, 0.355, 14.202], [7.877, 2.059, 14.23], [6.775, 4.84, 11.166], [8.731, 8.66, 14.229], [4.701, 5.997, 14.304], [7.249, 2.523, 16.118], [7.326, 4.012, 13.961], [1.842, 0.85, 14.182]]}, "structure_after_r2SCAN": {"cell_angstrom": [10.5, 10.5, 27.0], "elements": "O O O Si O Si O Si O O O Si Si O Si O Si O O Si O O O Si Si O O O Si Si O Si O Si O Si O Si O Si O O Si O Si O O O O Si O O O O O O O O O O Si O Si O Si O O O O O Si O Hf Hf O Hf O O O O O O Hf O Hf Hf O Hf O Hf O O O O O Hf Hf Hf O O Hf O Hf O O O O Hf Hf O O O Hf O O O Hf O O Hf O O O Hf O O O O O O Hf O Hf O O O Hf O O Hf O O Hf O O O Nb O Nb Ca Ca O O O O", "tags": "11101001101000111110100100000011100101010110010010110101001111001000111022211212212212111122111211121212112121212212112221222121211121221212122111111111111", "positions_angstrom": [[2.483, 5.986, 9.732], [2.866, 0.559, 11.632], [4.601, 0.279, 9.635], [3.048, 6.274, 8.256], [5.526, 5.759, 9.669], [3.704, 4.766, 5.791], [3.866, 1.414, 7.302], [3.511, 10.003, 10.56], [8.554, 8.252, 11.181], [5.513, 8.206, 5.176], [7.907, 2.195, 12.199], [8.765, 9.824, 6.109], [5.03, 0.634, 8.118], [2.208, 0.648, 5.353], [1.125, 7.316, 12.829], [2.295, 9.6, 9.608], [5.623, 7.082, 8.811], [9.381, 0.115, 11.818], [8.41, 1.372, 9.654], [8.962, 6.721, 6.3], [7.458, 5.538, 16.021], [8.94, 5.704, 7.58], [10.147, 10.12, 5.265], [2.194, 5.162, 11.043], [7.987, 1.631, 8.096], [7.657, 6.452, 5.33], [0.04, 3.918, 8.737], [5.44, 9.821, 7.227], [5.764, 9.775, 5.62], [8.961, 4.293, 8.377], [2.612, 7.602, 13.35], [6.921, 8.307, 11.096], [1.083, 1.45, 9.087], [3.611, 1.467, 5.701], [2.461, 5.691, 5.188], [8.22, 5.3, 14.503], [8.666, 0.412, 7.299], [5.857, 10.013, 13.384], [1.766, 6.825, 7.435], [1.065, 10.323, 8.88], [6.324, 6.992, 7.374], [8.209, 4.338, 9.763], [3.149, 1.094, 13.122], [6.371, 1.542, 8.169], [6.106, 6.777, 5.768], [0.445, 8.562, 12.011], [8.414, 3.063, 7.447], [5.112, 5.533, 5.365], [1.912, 3.638, 10.604], [1.471, 6.856, 5.826], [6.425, 8.313, 9.581], [10.263, 9.622, 9.572], [4.819, 0.511, 5.025], [3.692, 2.661, 12.997], [8.879, 8.308, 6.705], [3.537, 5.265, 12.039], [3.632, 4.993, 7.412], [3.628, 3.132, 5.379], [1.051, 5.965, 11.913], [10.259, 2.502, 11.081], [9.828, 9.242, 11.049], [6.545, 9.68, 11.949], [1.202, 9.896, 5.771], [1.726, 8.403, 5.292], [8.965, 1.563, 11.133], [1.096, 9.805, 7.376], [4.09, 7.516, 8.455], [7.354, 10.024, 5.292], [5.186, 5.999, 16.816], [4.088, 8.705, 11.33], [0.695, 2.881, 9.803], [10.402, 6.494, 5.558], [4.535, 9.377, 21.296], [9.792, 9.372, 21.308], [5.682, 0.624, 21.73], [3.569, 9.659, 17.549], [2.018, 4.298, 18.011], [0.756, 2.372, 19.911], [2.278, 5.959, 15.984], [6.008, 5.876, 19.911], [5.678, 4.126, 21.725], [1.808, 4.265, 14.212], [4.531, 5.873, 21.295], [8.538, 2.372, 19.725], [4.424, 7.17, 12.572], [1.873, 0.624, 20.193], [4.905, 8.484, 16.777], [1.168, 7.734, 16.052], [9.582, 1.505, 14.653], [8.685, 5.738, 17.688], [0.759, 9.374, 19.913], [8.533, 5.875, 19.724], [1.98, 0.667, 18.006], [9.682, 4.718, 14.822], [4.42, 0.913, 17.227], [1.868, 7.622, 20.189], [5.878, 4.111, 16.575], [3.194, 2.42, 17.523], [10.376, 6.412, 16.951], [3.242, 0.628, 21.668], [0.915, 0.611, 15.94], [0.435, 7.618, 21.723], [3.384, 5.826, 17.662], [5.678, 7.624, 21.726], [2.239, 9.484, 16.028], [7.374, 0.566, 18.092], [8.496, 0.624, 21.686], [6.124, 7.438, 15.609], [4.533, 2.373, 21.298], [6.335, 7.02, 11.875], [3.281, 5.87, 19.706], [0.293, 7.335, 14.238], [1.869, 4.122, 20.191], [3.287, 9.385, 19.708], [1.508, 2.527, 16.266], [6.013, 9.377, 19.916], [8.504, 2.284, 17.625], [9.769, 0.835, 17.262], [3.238, 4.125, 21.664], [9.79, 2.369, 21.308], [0.753, 5.871, 19.908], [7.927, 6.793, 14.024], [8.493, 7.624, 21.681], [7.123, 4.124, 20.207], [0.435, 4.121, 21.725], [7.282, 4.102, 18.136], [3.286, 2.372, 19.707], [4.557, 3.921, 18.03], [3.239, 7.626, 21.658], [10.178, 9.182, 16.159], [8.498, 9.494, 17.45], [4.532, 0.361, 13.571], [9.787, 5.87, 21.307], [4.186, 3.439, 15.59], [8.492, 4.123, 21.681], [8.542, 9.382, 19.725], [0.762, 4.451, 16.07], [0.439, 0.621, 21.728], [2.308, 7.639, 18.004], [7.128, 0.625, 20.21], [5.474, 8.521, 13.984], [6.012, 2.374, 19.917], [7.123, 7.625, 20.208], [7.764, 7.577, 18.067], [7.529, 8.88, 15.849], [9.741, 3.905, 17.408], [3.56, 4.276, 13.939], [7.043, 0.396, 14.123], [7.967, 2.081, 14.132], [6.704, 4.731, 11.123], [8.96, 8.758, 14.031], [4.85, 5.846, 14.193], [7.293, 2.591, 15.972], [7.379, 4.078, 13.814], [1.943, 0.881, 14.161]]}, "run_times": ["melt and quench of 2 cells with the learned potential PET-MAD, 64 runs (155 atoms): 2,238 to 5,243 s each on 4 vCPUs (AMD EPYC, Intel Xeon).", "r²SCAN relaxation, 128 runs (155 atoms): 98 to 640 s each on 16 vCPUs (AMD EPYC, Intel Xeon).", "HSE06 single point, 4 runs (155 atoms): 400 to 647 s each on 16 vCPUs (AMD EPYC)."]}